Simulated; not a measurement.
{"formula": "ScNi2Zn", "space_group": "Fm-3m", "property": "optical response and colour of a metal", "method": {"name": "r²SCAN", "program": "dft", "known_error": "In our tests on 21 metals, its reflectance near 633 nm missed the measured one by 4 percentage points in the median, but by 19 to 28 in copper, TiN and AuAl₂, and in an earlier test by 38 in VN."}, "notes": ["The spectrum is that of independent particles, without local fields or spin–orbit coupling. The free electrons' damping isn't calculated, but taken as 0.1 eV. The transitions between bands are smeared by 0.1 eV, and their lifetimes, which would smooth peaks and dips, are left out.", "A reflectance is a flat surface's at normal incidence, and the colour is that of its mirror reflection in daylight. They and ε are means over polarisations. The film is free-standing and has that mean ε, and the sunlight is AM1.5G. The sphere is far smaller than the wavelength, and a value for a range is a mean over photon energy. The dip is the lowest clear local minimum from 390 to 750 nm, and its place is only rough.", "The lowest plasmon is taken as the first energy at which ε₁ rises through zero with an ε₂ under 2, or under 5 if that zero is sharp. The strongest peak of energy loss can lie far higher."], "structure": {"cell": {"a": 5.979}, "sites": [["Sc", "4a", 0, 0, 0], ["Ni", "8c", 0.25, 0.25, 0.25], ["Zn", "4b", 0.5, 0.5, 0.5]], "relaxed_in": "r²SCAN", "starting_structure": "a calculated one from the Materials Project"}, "values": {"unscreened_plasma_energy_of_free_electrons_eV": 6.15, "lowest_plasmon_eV": 6.41, "interband_onset_eV": null, "reflectance_percent": {"450 nm": 52, "550 nm": 47, "633 nm": 54, "650 nm": 55}, "permittivity_at_633_nm": {"ε1": -4.1, "ε2": 13}, "dip_in_reflectance": {"wavelength_nm": 550, "reflectance_percent": 47}, "interband_ε2": {"0.5 eV": 18, "0.75 eV": 19, "1 eV": 29, "1.25 eV": 17, "1.5 eV": 12, "2 eV": 12, "3 eV": 8.6, "5 eV": 7.4}, "plasmonic_quality_−ε1/ε2_at_633_nm": 0.32, "colour_CIELAB": {"L*": 75, "a*": 4, "b*": -1, "C*": 4}, "sunlight_absorbed_by_an_opaque_piece_percent": 37, "daylight_through_a_10_nm_film_percent": 33, "absorption_of_a_small_sphere_in_water_um2_per_um3": {"400 to 700 nm": 22, "700 to 1350 nm": 6.4}, "mean_interband_ε2_from_800_to_2500_nm": 19}, "ground_state": {"method": "r²SCAN", "program": "dft", "energy_above_hull_meV_per_atom": 48, "magnetic_order": "none"}, "notes_on_the_results": {"notes": ["The mean ε₁ first rises through zero at 3.05 eV, but with an ε₂ of 8.9 that is too damped to count as a plasmon. The lowest zero that is sharp, or has little loss, is the plasmon at 6.41 eV.", "Up to 8 eV, the mean ε₂ of the transitions between bands has local peaks of 35 at 0.9 eV, 13 at 4.6 eV and 4.8 at 6.6 eV. It is already over 1 at 0.3 eV, the lowest energy that is looked at, so no onset is given. A clear window, in which it stays under 1 just above the plasmon, is looked for only where the plasmon lies under 5 eV.", "Between 0.5 and 5 eV, a small sphere of it in water absorbs with its most prominent peak at 2.89 eV, where its cross-section for each volume is 34 μm² per μm³ and ε is −1.9 + 8.7i. By 5 eV that cross-section has risen further, to 72. The sphere's plasmon needs ε₁ near −3.5 and a small ε₂."]}, "run_times": {"this_property": ["r²SCAN single point with independent-particle optics (4 atoms, 10×10×10 k-mesh, 64 bands, k·p interpolation between the k-points): 25 s on 4 vCPUs (AMD EPYC)."]}}